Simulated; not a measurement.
{"formula": "MgMn2Pd5", "space_group": "I4/mmm", "property": "electric field gradients and quadrupole couplings", "method": {"name": "r²SCAN", "program": "our DFT code", "known_error": "In our tests on 74 crystals, none a known magnet or with a U, 83 quadrupole couplings lay typically 10% from the measured ones, but small ones can be far off, and in four salts with nearly degenerate d orbitals Fe's Mössbauer splittings were mostly 1.6 to 3 times too large."}, "notes": ["The gradients are for atoms at rest. Vzz is the tensor's principal value of largest size. A coupling is the size of eQVzz/h, for the isotope's tabulated quadrupole moment Q (Stone, IAEA, INDC(NDS)-0833, 2021). A site's number counts its element's sites in the structure's order.", "The gradients are those of the magnetic state, whose order, uneven filling of the orbitals or slight distortion can give a site a gradient or an asymmetry that the structure's symmetry forbids. Where it makes a site's atoms differ, the largest is given. An NQR line leaves out the hyperfine field of that order, which would split it.", "The remaining notes are on the crystal's structure and ground state.", "r²SCAN can give a metal moments that are too large, or that the real one lacks, and can choose the wrong order."], "caution": "Some of these results are doubtful; see the notes after them.", "structure": {"cell": {"a": 4.069, "c": 14.515}, "sites": [["Mg", "2a", 0, 0, 0], ["Mn", "4e", 0, 0, 0.2494], ["Pd", "2b", 0, 0, 0.5], ["Pd", "8g", 0, 0.5, 0.1312]], "relaxed_in": "r²SCAN", "starting_structure": "a calculated one from the Alexandria database"}, "values": {"sites": {"Mg": {"Vzz_1e21_V_per_m2": -0.1, "asymmetry": 0.0, "isotope": "25Mg", "quadrupole_coupling_size_MHz": 0.463, "highest_NQR_line_MHz": 0.139}, "Mn": {"Vzz_1e21_V_per_m2": -0.99, "asymmetry": 0.0, "Vzz_axis": "along c", "isotope": "55Mn", "quadrupole_coupling_size_MHz": 7.9, "highest_NQR_line_MHz": 2.37}, "Pd1": {"Vzz_1e21_V_per_m2": -3.52, "asymmetry": 0.0, "isotope": "105Pd", "quadrupole_coupling_size_MHz": 56.1, "highest_NQR_line_MHz": 16.8}, "Pd2": {"Vzz_1e21_V_per_m2": 4.7, "asymmetry": 1.0, "isotope": "105Pd", "quadrupole_coupling_size_MHz": 75.1, "highest_NQR_line_MHz": 19.9}}}, "ground_state": {"method": "r²SCAN", "program": "our DFT code", "energy_above_hull_meV_per_atom": 7, "magnetic_order": "antiferromagnetic"}, "notes_on_the_results": {"notes": ["By Löwdin's projections, Mn's d orbitals hold 5.43 electrons, and dxy + dx²−y² − (dxz + dyz)/2 − dz² is −0.01, with z along the axis of Vzz. These counts move charge from anions to cations, so they compare only between sites with like neighbours, and to about 0.03 electron. A positive imbalance makes Vzz more positive, but uneven p orbitals, which aren't counted, often outweigh it.", "The gradient at Pd1 and Pd2 is what is left of large parts that cancel. In our repeats of gradients over 0.3 × 10²¹ V/m² that passed our other checks, our DFT code's and VASP's sizes differed by over a quarter at 3 of 36 sites of Pd and 12 of 55 of Pt.", "At Mg, Pd1 and Pd2, a coarser mesh of k-points may change the gradient by up to a quarter, or by 0.04 × 10²¹ V/m² where it is small.", "Where the asymmetry is near 1, Vzz's sign and axis say little."]}, "run_times": {"this_property": ["Our DFT code, r²SCAN single point with electric field gradients, 2 runs (8 atoms, spin-polarised): 68 s (1,728 k-points) and 1.8 min (3,200 k-points) on 16 vCPUs (AMD EPYC).", "Our DFT code, r²SCAN single point (8 atoms, 800 k-points, spin-polarised): 2.3 min on 4 vCPUs (AMD EPYC).", "Together these used 55 vCPU-minutes."]}}